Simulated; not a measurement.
{"film": "amorphous In–Ga–Zn oxide (In:Ga:Zn = 4:1:1)", "defect": "one added H", "method": "Plane-wave PAW DFT in VASP 6.6.1, with the potentials In_d, Ga_d_GW, Zn, O and H, at 450 eV, in a periodic amorphous cell of about 72 metal atoms, made self-consistent at the one k-point (¼, ¼, ¼). Each run begins with a rough one in PBEsol, which in a charged cell gives a BRMIX warning, as it starts from neutral atoms. Every run is a single point at a structure that r²SCAN relaxed in our DFT code, in a cell that a learned potential had quenched. A defect's structure is a minimum from a search about one site. It needn't be the lowest there, nor its charge the stable one. The cell has one defect for about 100 O, and a uniform background cancels any charge. Its O are matched to the perfect film's by the least movement, which also names any vacant site, and a distance from the defect is from the nearest of that site and its H. r²SCAN and LAK are meta-GGAs, and HSE06 is a screened hybrid. A shift is a core electron's binding energy, as XPS sees it, less its element's mean in the perfect cell. An initial-state shift has no hole, and is that of the depth of r²SCAN's 1s level, for the metals too. A shift with the hole comes from the cost in total energy of taking an electron from one atom's O 1s, In 3d, Ga 2p or Zn 2p shell and out of the cell, while the valence electrons relax, without spin, and the atoms and the other core electrons are held. That cost less the 1s level's depth is set against its mean over eight O, or two atoms of that metal, drawn at random from the perfect cell, and the difference is added to the initial-state shift. A defect's cell is aligned with the perfect one on the levels of the half of the atoms that lie furthest from the defect. The atoms described are any hydroxyl's O, the nearest metal to any H on metal and, where electrons are trapped, the nearby metal or pair of metals whose spheres gain most s electrons in r²SCAN. Beside an H, those must also match the metals that hold the electrons in our DFT code. If that leaves no O or no metal, the most changed one is added, which is that within 4 Å whose 1s level the defect moves most, up or down. In, Ga and Zn count as bonded to O within 2.65, 2.35 and 2.5 Å, and to H within 2.45, 2.2 and 2.25, and H to O within 1.3.", "film's_making": "The film is modelled by 7 cubic, periodic and stoichiometric cells of 174 atoms, with no surface and no hydrogen of their own. A learned potential cooled each from a melt, at 10 K/ps from 1,900 to 700 K, at no pressure. 1 more of this film's cells was dropped for beginning to crystallise. r²SCAN relaxed the cells to zero pressure, though a cube keeps a shear stress of about 1 GPa, and aged them: it put a vacancy (neutral, and +2) or a proton at each O, or a hydride beside each metal atom, relaxed, undid that and relaxed again, and kept any form that was over 0.04 eV lower with no O–O or metal–metal bond. A wider search can still find lower ones. A sputtered or ALD film isn't made so, and its structure may differ.", "known_errors": "An initial-state shift can have the wrong sign beside a defect: in our first 450 or so defects, r²SCAN's hole added 0.4 to 1.0 eV at a hydroxyl, and took 0.3 to 1.0 eV from a metal with trapped electrons, 0.2 ± 0.1 from a hydride's metal and 0.1 ± 0.2 from an O beside a vacancy. Beside a charged defect that was alone, with no free carriers, the shifts would be roughly 0.2 eV higher for each positive charge and lower for each negative one, which can be 100% of them, and that isn't added. The few drawn atoms leave the zero of the shifts with a hole unsure by about 0.04 eV, or 8% of a shift of 0.5 eV. In five defects' cells, a cutoff of 600 eV or four k-points moved r²SCAN's shifts by at most 0.01 eV, or 2% of their mean size. Between gases, such shifts were within about 5% of those of PySCF with all electrons, though each metal had only two or three gases. No larger cell was tried, and no second code has repeated a film.", "lab_check": "Against hydroxyls' measured O 1s shifts in eight crystalline hydroxides and oxyhydroxides, r²SCAN's were 14% (0.16 eV) off on average, mostly too small, which passes our bar of 25%. LAK's and HSE06's were 12% off. In amorphous InGaZnO₄, ZnGa₂O₄ and ZnAl₂O₄, seven separations of O 1s from a metal's line, less the same in that metal's own oxide, were 92% (0.23 eV) off in r²SCAN, which misses that bar, though the sources themselves scatter by 0.1 to 0.3 eV. The shifts of metal–metal bonds in GaSe and InSe had the right sign and were 33% too small, but are too few for a test. No shift at a vacancy or a hydride was checked.", "series": "XPS shifts: added H atoms in amorphous In–Ga–Zn oxide (In:Ga:Zn = 4:1:1)", "cell": {"name": "cell 1, site 126", "atoms_with_no_defect": "In48 Ga12 Zn12 O102", "side_Å": 13.16, "film's_density_g/cm³": 6.37}, "charge": "−1", "hydrogen_is": "H on metal", "atoms_within_4_Å_of_the_defect_or_described_below,_by_their_numbers_in_this_cell,_xyz_in_Å": "H 174: 0.00 0.00 0.00; Zn 65: 0.52 -1.47 -0.55; Ga 57: 1.23 1.13 0.51; Zn 61: -2.15 0.09 -0.92; O 80: -0.23 2.08 1.18; O 148: -2.35 -0.35 0.98; O 91: -1.13 -1.60 -1.70; O 74: 2.12 -0.22 1.50; O 152: 1.88 1.33 -1.25; Zn 69: -1.28 0.86 2.22; O 125: -1.44 1.73 -1.71; O 126: -0.27 -2.78 0.68; O 79: 2.29 -1.49 -1.24; Ga 59: -1.85 -2.08 1.35; In 28: 0.37 1.89 -2.74; O 162: -0.03 0.20 3.62; Ga 52: 2.93 -0.02 -2.18; O 136: 2.29 2.68 1.04; O 111: 0.75 0.03 -3.69; Ga 48: 1.78 -0.14 3.33; In 24: 3.48 -1.65 0.53; Zn 70: -1.66 -3.36 -1.05", "about_this_form": ["This form came from a search for H on metal, which usually isn't the lowest at this charge: in r²SCAN a hydroxyl beside a metal–metal bond is often lower."], "atoms": [{"line": "O 1s of atom 74", "is": "the most changed O within 4 Å", "neighbours_(and_how_many_O_each_metal_has)": "Ga at 1.86 Å (4 O), Ga at 1.90 Å (4 O), In at 2.19 Å (5 O)", "from_the_defect_Å": 2.61, "in_the_perfect_film": "Ga at 1.88 Å (4 O), Ga at 1.89 Å (4 O), In at 2.30 Å (5 O)", "moved_from_there_Å": 0.39, "initial-state_shift_in_r²SCAN_eV": 0.14, "of_which_the_change_from_the_perfect_film_eV": -0.42, "shift_with_the_hole_eV": {"r²SCAN": 0.32, "LAK": 0.36, "HSE06": 0.34}}, {"line": "Zn 2p of atom 65", "is": "the nearest metal to an H on metal", "neighbours": "O at 1.90, 1.97 and 2.01 Å; H at 1.65 Å; nearest metal Ga at 2.89 Å", "from_the_defect_Å": 1.65, "in_the_perfect_film": "O at 1.90, 1.97, 1.99 and 2.39 Å; nearest metal Zn at 2.94 Å", "moved_from_there_Å": 0.15, "initial-state_shift_in_r²SCAN_eV": 0.37, "of_which_the_change_from_the_perfect_film_eV": -0.05, "shift_with_the_hole_eV": {"r²SCAN": 0.09, "LAK": 0.09, "HSE06": 0.08}}], "other_atoms_within_4_Å": {"columns": "the atom (and its neighbours), its distance from the defect in Å, its initial-state shift in r²SCAN, and the change in that from the perfect film, in eV", "rows": ["Ga 57 (4 O and 1 H, was 4 O) 1.74 -0.10 -0.12", "Zn 61 (4 O) 2.34 -0.18 0.08", "O 80 (InGaZn) 2.40 -0.24 -0.39", "O 148 (GaZn3) 2.57 0.29 0.01", "O 91 (InZn3) 2.60 0.28 -0.16", "O 152 (In2Ga2, was InGa2Zn) 2.62 0.04 -0.17", "Zn 69 (4 O) 2.70 -0.26 0.02", "O 125 (In2Zn2) 2.83 0.28 0.15", "O 126 (InGaZn2) 2.88 0.29 0.00", "O 79 (InGaZn) 3.00 -0.05 0.02", "Ga 59 (4 O) 3.09 -0.03 0.09", "In 28 (5 O) 3.34 0.07 0.09", "O 162 (Ga2Zn) 3.63 0.34 0.07", "Ga 52 (4 O) 3.66 0.20 -0.16", "O 136 (In3Ga, was In2Ga) 3.67 -0.11 -0.26", "O 111 (In3) 3.76 0.35 0.20", "Ga 48 (4 O) 3.78 -0.06 -0.12", "In 24 (5 O) 3.88 -0.06 -0.15", "Zn 70 (5 O) 3.89 0.27 -0.03"]}, "initial-state_shifts_in_r²SCAN_of_the_cell's_102_O": {"mean_change_from_the_perfect_film_of_the_11_within_4_Å_eV": -0.09, "greatest_eV": {"here": 0.96, "at_the_same_sites_in_the_perfect_film": 0.9}, "number_over_+0.8_eV": {"here": 1, "at_the_same_sites_in_the_perfect_film": 1}}, "rough_addition_to_the_shifts_beside_the_defect_if_it_were_alone,_with_no_background_or_free_carriers,_as_a_point_charge_in_the_film's_calculated_static_permittivity_eV": -0.18, "mean_seconds_for_one_hole_on_16_vCPUs,_with_the_last_two_starting_from_r²SCAN's_orbitals": {"the start in PBEsol": 266, "r²SCAN": 437, "LAK": 548, "HSE06": 2802}, "run_times": ["r²SCAN ground state, with core levels and field gradients, in VASP, 2 runs (174 to 175 atoms): 475 to 788 s each on 16 vCPUs (AMD EPYC, Intel Xeon).", "single points with a core hole in r²SCAN, then LAK, then HSE06, in VASP, 2 runs (175 atoms): 3,203 to 4,907 s each on 16 vCPUs (AMD EPYC).", "LAK ground state, with core levels and field gradients, in VASP (175 atoms): 751 s on 16 vCPUs (Intel Xeon).", "HSE06 ground state, with core levels and field gradients, in VASP (175 atoms): 3,314 s on 16 vCPUs (AMD EPYC)."]}